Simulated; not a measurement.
{"formula": "C9H11NOS", "space_group": "P-1", "property": "electric field gradients and quadrupole couplings", "method": {"name": "r²SCAN+rVV10", "program": "dft", "known_error": "In our tests on 74 crystals, 83 quadrupole couplings of various elements lay typically 10% from the measured ones, and within 25% four times in five, though small ones can be far off."}, "notes": ["The gradients are for atoms at rest. Vzz is the tensor's principal value of largest size. A coupling is the size of eQVzz/h, for the isotope's tabulated quadrupole moment Q (Stone, IAEA, INDC(NDS)-0833, 2021). A site's number counts its element's sites in the structure's order.", "Our tests had no ²H, and no ¹⁴N in a molecule. Where water or a CH₃, NH₃ or NH₄ group turns, a measured coupling is an average, and can be far smaller.", "The remaining notes are on the crystal's structure and ground state.", "In a crystal of molecules, the gap in r²SCAN+rVV10 was typically 35 to 45% narrower than by G₀W₀ in our tests."], "caution": "Some of these results are doubtful; see the notes after them.", "structure": {"cell": {"a": 5.855, "b": 7.816, "c": 9.953, "alpha": 102.03, "beta": 93.68, "gamma": 104.3}, "sites": [["C", "2i", 0.0509, 0.3805, 0.1608], ["C", "2i", 0.0542, 0.1256, 0.2844], ["C", "2i", 0.077, 0.3244, 0.2989], ["C", "2i", 0.1223, 0.9764, 0.6629], ["C", "2i", 0.2234, 0.0372, 0.2162], ["C", "2i", 0.2695, 0.3962, 0.0842], ["C", "2i", 0.3445, 0.2218, 0.0398], ["C", "2i", 0.3967, 0.2357, 0.5817], ["C", "2i", 0.427, 0.1473, 0.1606], ["H", "2i", 0.0142, 0.5133, 0.1827], ["H", "2i", 0.0572, 0.6389, 0.6378], ["H", "2i", 0.1029, 0.7146, 0.9071], ["H", "2i", 0.1988, 0.1174, 0.9719], ["H", "2i", 0.2491, 0.4032, 0.3569], ["H", "2i", 0.2487, 0.9176, 0.6078], ["H", "2i", 0.2355, 0.4461, -0.0079], ["H", "2i", 0.4188, 0.5002, 0.1497], ["H", "2i", 0.4913, 0.2462, 0.9775], ["H", "2i", 0.5287, 0.2608, 0.2441], ["H", "2i", 0.4583, 0.9402, 0.8723], ["O", "2i", 0.1924, 0.872, 0.2032], ["N", "2i", 0.4464, 0.7337, 0.483], ["S", "2i", 0.1614, 0.2087, 0.675]], "relaxed_in": "r²SCAN+rVV10", "starting_structure": "a measured one from the Crystallography Open Database"}, "values": {"sites": {"C1": {"Vzz_1e21_V_per_m2": 0.75, "asymmetry": 0.93}, "C2": {"Vzz_1e21_V_per_m2": 2.09, "asymmetry": 0.21}, "C3": {"Vzz_1e21_V_per_m2": 1.02, "asymmetry": 0.83}, "C4": {"Vzz_1e21_V_per_m2": -3.39, "asymmetry": 0.2}, "C5": {"Vzz_1e21_V_per_m2": 4.95, "asymmetry": 0.29}, "C6": {"Vzz_1e21_V_per_m2": -0.51, "asymmetry": 0.53}, "C7": {"Vzz_1e21_V_per_m2": 1.07, "asymmetry": 0.49}, "C8": {"Vzz_1e21_V_per_m2": -2.95, "asymmetry": 0.02}, "C9": {"Vzz_1e21_V_per_m2": -0.79, "asymmetry": 0.39}, "H1": {"Vzz_1e21_V_per_m2": 2.75, "asymmetry": 0.03, "isotope": "2H", "quadrupole_coupling_size_MHz": 0.19, "highest_NQR_line_MHz": 0.144}, "H2": {"Vzz_1e21_V_per_m2": 2.71, "asymmetry": 0.04, "isotope": "2H", "quadrupole_coupling_size_MHz": 0.187, "highest_NQR_line_MHz": 0.142}, "H3": {"Vzz_1e21_V_per_m2": 2.71, "asymmetry": 0.02, "isotope": "2H", "quadrupole_coupling_size_MHz": 0.187, "highest_NQR_line_MHz": 0.142}, "H4": {"Vzz_1e21_V_per_m2": 2.72, "asymmetry": 0.03, "isotope": "2H", "quadrupole_coupling_size_MHz": 0.188, "highest_NQR_line_MHz": 0.142}, "H5": {"Vzz_1e21_V_per_m2": 2.69, "asymmetry": 0.02, "isotope": "2H", "quadrupole_coupling_size_MHz": 0.186, "highest_NQR_line_MHz": 0.14}, "H6": {"Vzz_1e21_V_per_m2": 2.7, "asymmetry": 0.08, "isotope": "2H", "quadrupole_coupling_size_MHz": 0.186, "highest_NQR_line_MHz": 0.144}, "H7": {"Vzz_1e21_V_per_m2": 2.75, "asymmetry": 0.02, "isotope": "2H", "quadrupole_coupling_size_MHz": 0.19, "highest_NQR_line_MHz": 0.144}, "H8": {"Vzz_1e21_V_per_m2": 2.71, "asymmetry": 0.02, "isotope": "2H", "quadrupole_coupling_size_MHz": 0.187, "highest_NQR_line_MHz": 0.141}, "H9": {"Vzz_1e21_V_per_m2": 2.68, "asymmetry": 0.03, "isotope": "2H", "quadrupole_coupling_size_MHz": 0.185, "highest_NQR_line_MHz": 0.14}, "H10": {"Vzz_1e21_V_per_m2": 2.7, "asymmetry": 0.01, "isotope": "2H", "quadrupole_coupling_size_MHz": 0.186, "highest_NQR_line_MHz": 0.14}, "H11": {"Vzz_1e21_V_per_m2": 2.77, "asymmetry": 0.02, "isotope": "2H", "quadrupole_coupling_size_MHz": 0.191, "highest_NQR_line_MHz": 0.145}, "O": {"Vzz_1e21_V_per_m2": -15.6, "asymmetry": 0.18, "isotope": "17O", "quadrupole_coupling_size_MHz": 9.64, "highest_NQR_line_MHz": 2.87}, "N": {"Vzz_1e21_V_per_m2": -7.65, "asymmetry": 0.44, "Vzz_axis": "towards a neighbouring C", "isotope": "14N", "quadrupole_coupling_size_MHz": 3.78, "highest_NQR_line_MHz": 3.25}, "S": {"Vzz_1e21_V_per_m2": 22.6, "asymmetry": 0.92, "isotope": "33S", "quadrupole_coupling_size_MHz": 37.9, "highest_NQR_line_MHz": 21.5}}}, "ground_state": {"method": "r²SCAN+rVV10", "program": "dft", "energy_above_hull_meV_per_atom": 218, "magnetic_order": "none"}, "notes_on_the_results": {"notes": ["By Löwdin's projections, N's p orbital along the axis of Vzz holds 1.48 electrons, and the two across it 1.11 each on average. These counts move charge from anions to cations, so they compare only between sites with like neighbours, and to about 0.03 electron. In our tests such counts followed large changes of a gradient, but not always those of about 10%.", "Where the asymmetry is near 1, Vzz's sign and axis say little.", "The remaining notes are on the crystal's structure and ground state.", "Its volume ends 8% smaller than in the measured structure from which it began. The calculation leaves out thermal and zero-point expansion."]}, "run_times": {"this_property": ["r²SCAN+rVV10 single point with electric field gradients (46 atoms, 112 k-points): 20 s on 16 vCPUs (Intel Xeon).", "r²SCAN+rVV10 single point (46 atoms, 112 k-points): 39 s on 16 vCPUs (Intel Xeon).", "Together these used 16 vCPU-minutes."]}}